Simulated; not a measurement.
{"formula": "Rb3K3CrBr8", "space_group": "C2/m", "property": "electric field gradients and quadrupole couplings", "method": {"name": "r²SCAN+U+rVV10 (U = 1 eV on Cr)", "program": "dft", "known_error": "In our tests on 74 crystals, none a known magnet or with a U, 83 quadrupole couplings lay typically 10% from the measured ones, but small ones can be far off, and in four salts with nearly degenerate d orbitals Fe's Mössbauer splittings were mostly 1.6 to 3 times too large."}, "notes": ["The gradients are for atoms at rest. Vzz is the tensor's principal value of largest size. A coupling is the size of eQVzz/h, for the isotope's tabulated quadrupole moment Q (Stone, IAEA, INDC(NDS)-0833, 2021). A site's number counts its element's sites in the structure's order.", "The gradients are those of the magnetic state, whose order, uneven filling of the orbitals or slight distortion can give a site a gradient or an asymmetry that the structure's symmetry forbids. Where it makes a site's atoms differ, the largest is given. An NQR line leaves out the hyperfine field of that order, which would split it.", "The remaining notes are on the crystal's structure and ground state.", "In our tests on five chlorides and bromides, the gap in r²SCAN with a U was up to 1.5 eV too narrow.", "r²SCAN+U+rVV10 can choose the wrong magnetic order, or give one to a crystal that really has none.", "With a U, an order of the d orbitals can distort a crystal far more than it really does."], "caution": "Some of these results are doubtful; see the notes after them.", "values": {"sites": {"Rb1": {"Vzz_1e21_V_per_m2": 3.91, "asymmetry": 0.68, "isotope": "87Rb", "quadrupole_coupling_size_MHz": 12.6, "highest_NQR_line_MHz": 6.78}, "Rb2": {"Vzz_1e21_V_per_m2": -3.2, "asymmetry": 0.91, "isotope": "87Rb", "quadrupole_coupling_size_MHz": 10.3, "highest_NQR_line_MHz": 5.83}, "K1": {"Vzz_1e21_V_per_m2": 1.63, "asymmetry": 0.23, "isotope": "39K", "quadrupole_coupling_size_MHz": 2.38, "highest_NQR_line_MHz": 1.2}, "K2": {"Vzz_1e21_V_per_m2": 1.27, "asymmetry": 0.72, "isotope": "39K", "quadrupole_coupling_size_MHz": 1.85, "highest_NQR_line_MHz": 1.0}, "Cr": {"Vzz_1e21_V_per_m2": -7.24, "asymmetry": 0.01, "isotope": "53Cr", "quadrupole_coupling_size_MHz": 26.3, "highest_NQR_line_MHz": 13.1}, "Br1": {"Vzz_1e21_V_per_m2": 4.34, "asymmetry": 0.15, "Vzz_axis": "towards a neighbouring Cr", "isotope": "79Br", "quadrupole_coupling_size_MHz": 32.4, "highest_NQR_line_MHz": 16.2}, "Br2": {"Vzz_1e21_V_per_m2": 1.19, "asymmetry": 0.67, "Vzz_axis": "at 19° to its shortest bond (to K)", "isotope": "79Br", "quadrupole_coupling_size_MHz": 8.89, "highest_NQR_line_MHz": 4.77}, "Br3": {"Vzz_1e21_V_per_m2": 15.7, "asymmetry": 0.08, "Vzz_axis": "towards a neighbouring Cr", "isotope": "79Br", "quadrupole_coupling_size_MHz": 117, "highest_NQR_line_MHz": 58.7}}}, "structure": {"cell": {"a": 15.997, "b": 9.189, "c": 9.427, "beta": 124.42}, "sites": [["Rb", "2a", 0, 0, 0], ["Rb", "4e", 0.25, 0.25, 0], ["K", "2d", 0, 0.5, 0.5], ["K", "4f", 0.25, 0.25, 0.5], ["Cr", "2c", 0, 0, 0.5], ["Br", "4i", 0.2329, 0, 0.7242], ["Br", "4i", 0.2549, 0, 0.264], ["Br", "8j", 0.0033, 0.2011, 0.3086]], "relaxed_in": "r²SCAN+U+rVV10 (U = 1 eV on Cr)", "starting_structure": "a calculated one from the Alexandria database"}, "ground_state": {"method": "r²SCAN+U+rVV10", "program": "dft", "energy_above_hull_meV_per_atom": 40, "magnetic_order": "ferromagnetic", "kind_of_order_is_decided_in_this_method": false}, "notes_on_the_results": {"notes": ["By Löwdin's projections, Br1's p orbital along the axis of Vzz holds 1.91 electrons, and the two across it 1.93 each on average; Br2's p orbital along the axis of Vzz holds 1.93 electrons, and the two across it 1.93 each on average; Br3's p orbital along the axis of Vzz holds 1.80 electrons, and the two across it 1.93 each on average. These counts move charge from anions to cations, so they compare only between sites with like neighbours, and to about 0.03 electron. In our tests an imbalance of under 0.2 electron followed the gradient poorly.", "Where the asymmetry is near 1, Vzz's sign and axis say little.", "The remaining notes are on the crystal's structure and ground state.", "The crystal's relaxation began in space group R-3m with 15 atoms in the primitive cell, and didn't keep that symmetry.", "The magnetic order is undecided, since the lowest states are too close to rank with confidence. The spins lie 9.2 Å or more apart and hardly couple, so they would be paramagnetic at all but the lowest temperatures.", "The electrons with a U may settle in several states, and this is the lowest that a search found in this cell."]}, "run_times": {"this_property": ["r²SCAN+U+rVV10 single point with electric field gradients (15 atoms, 4×4×4 k-mesh, spin-polarised): 62 s on 16 vCPUs (Intel Xeon).", "r²SCAN+U+rVV10 single point (15 atoms, 4×4×4 k-mesh, spin-polarised): 76 s on 16 vCPUs (Intel Xeon).", "Together these used 37 vCPU-minutes."]}}